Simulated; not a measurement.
{"material": "amorphous Ti₀.₉Mg₀.₁O₁.₉ on InP", "family": "amorphous insulators on silicon, germanium and other cubic channels", "design": {"channel": "InP", "host": "Ti", "guest": "Mg", "share": 0.1, "nitrogen": 0}, "what": "one periodic stack of amorphous Ti₀.₉Mg₀.₁O₁.₉ and InP(001), with two interfaces", "formula": "In48Mg5Ti45O107P40", "method": "A stack is periodic, with two abrupt interfaces on InP(001), and has no native oxide, interlayer, hydrogen or fixed charge. Both of the channel's faces end in In. The insulator has just enough extra anions to take the electrons of the faces' cut bonds. The insulator was melted and quenched between the faces by the learned potential PET-MAD, with every mass set to 25 u, under restraints that keep the channel whole, its back bonds free of anions, the anions apart and the film unpolarised. Then r²SCAN relaxed it for up to about eight steps at one k-point, with the channel's inner planes held, and lined up the two sides by the potentials at their atoms. The insulator's edges are medians over 6 cells of the glass alone, which PET-MAD quenched and r²SCAN relaxed. They are from PBE0 with 1/ε∞ of exact exchange, in one snapshot of PET-MAD's zero-point and 300 K vibrations. The channel's edges are HSE06's at r²SCAN's lattice, with the valence edge raised as spin–orbit coupling raises r²SCAN's. The code is our DFT code, but for the channel's lattice and spin–orbit shift and the glass's ε∞, which are VASP's.", "check_against_measurements": {"summary": "This method failed its check, against internal photoemission from one group on 12 channels and photoemission from seven groups on silicon. Between channels, a change in the insulator's conduction edge over the channel's valence edge was 0.68 eV off (root mean square), where 0.5 was allowed and predicting no change gives 0.70. A change of insulator was 0.69 eV off for electrons, against 0.64, and 0.87 for holes, against 0.92. Without silica, both were about twice as far off as predicting no change. Against internal photoemission, the conduction edges of insulators other than silica lay 0.5 eV too low on silicon, on average, and 0.5 eV too high on germanium. Barriers for holes were 0.7 eV too high on average, and Al₂O₃'s and HfO₂'s on silicon 0.9 to 2.3 eV too high. Nine of the alloy channels weren't compared, SiGe among them. The channel's gap, which the barrier for electrons subtracts, is unchecked, as are the density, the permittivity and the bonds.", "properties": {}}, "caveats": ["The potential feels no long-range field, and it sets where the ions near the interface end up, and so the interface's dipole. Melting eight pairs again in r²SCAN moved their mean barriers by up to 0.7 eV, and the standard errors leave that out.", "A stack has a gap if r²SCAN gives it over 0.3 eV at its one k-point. The others are averaged in, and the mean is unsound if they are the majority.", "By our own rule, a cell is partly crystallised if its cations' strongest Bragg peak is over half a perfect crystal's. Glassy ones have 0.15 to 0.4 of it, and some lie between.", "The hybrid's gaps of these glasses can miss those of real films by about 2 eV either way. Silica's is 9.9 eV against a measured 8.9 (Afanas'ev and Stesmans, 2000)."], "this_stack": {"electron_barrier_ev": 1.281, "hole_barrier_ev": 2.039, "r2scan_gap_at_one_k_point_ev": 1.468}, "mean_of_all_stacks": {"electron_barrier_ev": 1.153, "hole_barrier_ev": 2.168, "percent_with_a_gap": 100.0}, "partly_crystallised": false, "strongest_bragg_peak_of_the_cations": 0.191, "mean_atom_of_the_channel_faces": {"bonds_to_insulator_anions": 2.375, "bonds_to_insulator_cations": 0.375, "bonds_along_the_face": 0.0, "share_with_under_four_bonds": 0.0}, "largest_force_left_ev_angstrom": 0.038, "quench_ps": 14.1, "structure_from_learned_potential": {"lattice_angstrom": [[11.81, 0.0, 0.0], [0.0, 11.81, 0.0], [0.0, 0.0, 31.719]], "sites_fractional": [["In", 0.963, 0.9822, 0.4733], ["In", 0.2669, 0.2642, 0.4627], ["In", 0.0229, 0.5045, 0.4661], ["In", 0.241, 0.762, 0.474], ["In", 0.4658, 0.9807, 0.4573], ["In", 0.7793, 0.2786, 0.4697], ["In", 0.4714, 0.4888, 0.4619], ["In", 0.7354, 0.7111, 0.4622], ["P", 0.1287, 0.3741, 0.4168], ["P", 0.3701, 0.1256, 0.4141], ["P", 0.1136, 0.8817, 0.4254], ["P", 0.361, 0.635, 0.42], ["P", 0.6258, 0.372, 0.4226], ["P", 0.8688, 0.1245, 0.4229], ["P", 0.622, 0.8663, 0.4209], ["P", 0.881, 0.6139, 0.4185], ["In", 0.9981, 0.2473, 0.374], ["In", 0.24, 0.9949, 0.3729], ["In", 0.0004, 0.7516, 0.3744], ["In", 0.2502, 0.5034, 0.3723], ["In", 0.5053, 0.2503, 0.3724], ["In", 0.7456, 0.9978, 0.3744], ["In", 0.495, 0.7456, 0.373], ["In", 0.7478, 0.4948, 0.3729], ["P", 0.125, 0.125, 0.3258], ["P", 0.375, 0.375, 0.3258], ["P", 0.125, 0.625, 0.3258], ["P", 0.375, 0.875, 0.3258], ["P", 0.625, 0.125, 0.3258], ["P", 0.875, 0.375, 0.3258], ["P", 0.625, 0.625, 0.3258], ["P", 0.875, 0.875, 0.3258], ["In", 0.0, 0.0, 0.2792], ["In", 0.25, 0.25, 0.2792], ["In", 0.0, 0.5, 0.2792], ["In", 0.25, 0.75, 0.2792], ["In", 0.5, 0.0, 0.2792], ["In", 0.75, 0.25, 0.2792], ["In", 0.5, 0.5, 0.2792], ["In", 0.75, 0.75, 0.2792], ["P", 0.125, 0.375, 0.2327], ["P", 0.375, 0.125, 0.2327], ["P", 0.125, 0.875, 0.2327], ["P", 0.375, 0.625, 0.2327], ["P", 0.625, 0.375, 0.2327], ["P", 0.875, 0.125, 0.2327], ["P", 0.625, 0.875, 0.2327], ["P", 0.875, 0.625, 0.2327], ["In", 0.0, 0.25, 0.1862], ["In", 0.25, 0.0, 0.1862], ["In", 0.0, 0.75, 0.1862], ["In", 0.25, 0.5, 0.1862], ["In", 0.5, 0.25, 0.1862], ["In", 0.75, 0.0, 0.1862], ["In", 0.5, 0.75, 0.1862], ["In", 0.75, 0.5, 0.1862], ["P", 0.125, 0.125, 0.1396], ["P", 0.375, 0.375, 0.1396], ["P", 0.125, 0.625, 0.1396], ["P", 0.375, 0.875, 0.1396], ["P", 0.625, 0.125, 0.1396], ["P", 0.875, 0.375, 0.1396], ["P", 0.625, 0.625, 0.1396], ["P", 0.875, 0.875, 0.1396], ["In", 0.9988, 0.9971, 0.0917], ["In", 0.2483, 0.2497, 0.0932], ["In", 0.9999, 0.5021, 0.0918], ["In", 0.2459, 0.7511, 0.0938], ["In", 0.5052, 0.9964, 0.0935], ["In", 0.7508, 0.2477, 0.0932], ["In", 0.5023, 0.4983, 0.0948], ["In", 0.7538, 0.7523, 0.0906], ["P", 0.1194, 0.3688, 0.0446], ["P", 0.3774, 0.1222, 0.0501], ["P", 0.1257, 0.8741, 0.0446], ["P", 0.3644, 0.6122, 0.0521], ["P", 0.6315, 0.3802, 0.0485], ["P", 0.8566, 0.1086, 0.0444], ["P", 0.6272, 0.8781, 0.0422], ["P", 0.8874, 0.6347, 0.0429], ["In", 0.9778, 0.2471, 0.0056], ["In", 0.2746, 0.9832, 0.0034], ["In", 0.0252, 0.743, 0.9903], ["In", 0.2633, 0.4756, 0.9995], ["In", 0.4972, 0.2573, 0.0075], ["In", 0.7079, 0.0301, 0.988], ["In", 0.4848, 0.7416, 0.0092], ["In", 0.7487, 0.5128, 0.0024], ["Ti", 0.8426, 0.1011, 0.5645], ["O", 0.4916, 0.0341, 0.6904], ["Ti", 0.3746, 0.5596, 0.6059], ["Ti", 0.7523, 0.4962, 0.6188], ["O", 0.5911, 0.6823, 0.7985], ["Mg", 0.3056, 0.4868, 0.8013], ["O", 0.7546, 0.6873, 0.5289], ["O", 0.5334, 0.2741, 0.5514], ["O", 0.5938, 0.8284, 0.5417], ["Ti", 0.8622, 0.6795, 0.6956], ["Ti", 0.4019, 0.6394, 0.7142], ["Ti", 0.5596, 0.274, 0.7325], ["Ti", 0.3061, 0.7365, 0.8453], ["O", 0.1492, 0.4635, 0.8398], ["Mg", 0.5411, 0.4952, 0.8546], ["O", 0.7037, 0.0226, 0.9184], ["O", 0.2872, 0.8014, 0.9072], ["O", 0.6459, 0.8891, 0.8408], ["O", 0.5947, 0.5978, 0.4874], ["Ti", 0.6107, 0.7022, 0.6592], ["O", 0.4564, 0.2461, 0.7774], ["O", 0.018, 0.0147, 0.7968], ["O", 0.7252, 0.5078, 0.8048], ["O", 0.5878, 0.1476, 0.9675], ["Ti", 0.7532, 0.8465, 0.5399], ["Mg", 0.8081, 0.6497, 0.8949], ["O", 0.0325, 0.6456, 0.6935], ["O", 0.3832, 0.8595, 0.4959], ["Mg", 0.3881, 0.3774, 0.9179], ["O", 0.138, 0.6227, 0.4911], ["O", 0.4301, 0.8468, 0.8525], ["O", 0.2483, 0.8976, 0.8146], ["O", 0.4766, 0.2397, 0.9005], ["O", 0.6382, 0.1944, 0.6875], ["O", 0.0228, 0.4212, 0.9222], ["O", 0.1621, 0.7862, 0.5389], ["O", 0.8043, 0.8333, 0.5933], ["O", 0.2518, 0.0939, 0.7604], ["O", 0.4217, 0.6363, 0.8531], ["Ti", 0.6002, 0.5548, 0.7614], ["O", 0.8466, 0.3463, 0.9807], ["Ti", 0.1344, 0.1433, 0.547], ["O", 0.0373, 0.2581, 0.5659], ["Ti", 0.1313, 0.6576, 0.7448], ["O", 0.7957, 0.2528, 0.5407], ["O", 0.6176, 0.6288, 0.9828], ["Ti", 0.0623, 0.3507, 0.8054], ["Ti", 0.5567, 0.1148, 0.907], ["O", 0.2362, 0.601, 0.5851], ["Ti", 0.7658, 0.351, 0.8257], ["Ti", 0.2845, 0.1236, 0.8977], ["Ti", 0.5514, 0.6165, 0.9306], ["O", 0.1773, 0.8219, 0.6375], ["Ti", 0.1158, 0.6275, 0.5522], ["O", 0.8225, 0.2266, 0.8023], ["O", 0.7458, 0.7721, 0.675], ["O", 0.8537, 0.0771, 0.7283], ["O", 0.5848, 0.1073, 0.8475], ["O", 0.2105, 0.3532, 0.7735], ["O", 0.4492, 0.1967, 0.6266], ["O", 0.0919, 0.8065, 0.7525], ["O", 0.0547, 0.8962, 0.9435], ["O", 0.0644, 0.2784, 0.8535], ["O", 0.0385, 0.4917, 0.5401], ["O", 0.4274, 0.0272, 0.9123], ["Ti", 0.7036, 0.0695, 0.7144], ["Mg", 0.0804, 0.6233, 0.836], ["Ti", 0.2146, 0.8684, 0.5835], ["O", 0.8286, 0.6594, 0.7501], ["Ti", 0.7788, 0.9605, 0.871], ["Ti", 0.4214, 0.8679, 0.9175], ["O", 0.5053, 0.0189, 0.5932], ["O", 0.6427, 0.1405, 0.7636], ["O", 0.9428, 0.825, 0.6658], ["O", 0.4728, 0.5761, 0.5635], ["Ti", 0.0572, 0.7351, 0.6454], ["O", 0.2876, 0.196, 0.5615], ["O", 0.6095, 0.3427, 0.8354], ["O", 0.5859, 0.6264, 0.7109], ["O", 0.7926, 0.0192, 0.8152], ["Ti", 0.4329, 0.1604, 0.5644], ["O", 0.4446, 0.5394, 0.7636], ["Ti", 0.5639, 0.7523, 0.8478], ["O", 0.8765, 0.4219, 0.5981], ["O", 0.0033, 0.1605, 0.9504], ["O", 0.4583, 0.055, 0.5195], ["O", 0.3998, 0.8782, 0.9779], ["O", 0.1929, 0.6517, 0.878], ["O", 0.6591, 0.3823, 0.6284], ["Ti", 0.6236, 0.5978, 0.5454], ["Ti", 0.9432, 0.3708, 0.5505], ["O", 0.3957, 0.3945, 0.8443], ["O", 0.6906, 0.4636, 0.5557], ["O", 0.4705, 0.9779, 0.7785], ["O", 0.4453, 0.3304, 0.6985], ["O", 0.5496, 0.7866, 0.9168], ["O", 0.159, 0.1494, 0.4924], ["Ti", 0.5083, 0.9047, 0.717], ["O", 0.1699, 0.009, 0.5749], ["O", 0.3431, 0.4173, 0.624], ["Ti", 0.2551, 0.6444, 0.9303], ["Ti", 0.4653, 0.9071, 0.5473], ["O", 0.2487, 0.2716, 0.9057], ["O", 0.0181, 0.6775, 0.5955], ["O", 0.8065, 0.3373, 0.8806], ["Ti", 0.5744, 0.0911, 0.6376], ["O", 0.1704, 0.6466, 0.9778], ["Ti", 0.6652, 0.3017, 0.5768], ["O", 0.8431, 0.8579, 0.4909], ["O", 0.2316, 0.6609, 0.7988], ["O", 0.3542, 0.13, 0.8412], ["Ti", 0.8705, 0.3983, 0.9272], ["Ti", 0.1433, 0.3838, 0.8902], ["O", 0.8889, 0.036, 0.6151], ["Ti", 0.1875, 0.2267, 0.7419], ["O", 0.4322, 0.6284, 0.6545], ["O", 0.9318, 0.9904, 0.8888], ["O", 0.3656, 0.8438, 0.5828], ["O", 0.9079, 0.6187, 0.8459], ["O", 0.7462, 0.0096, 0.5413], ["O", 0.6518, 0.9325, 0.7427], ["O", 0.6311, 0.4001, 0.7455], ["O", 0.8164, 0.816, 0.8847], ["O", 0.0377, 0.2246, 0.7642], ["O", 0.5374, 0.8297, 0.6655], ["Ti", 0.0963, 0.888, 0.8004], ["Ti", 0.065, 0.0463, 0.9233], ["O", 0.5235, 0.475, 0.9163], ["O", 0.7937, 0.5274, 0.9367], ["Ti", 0.336, 0.0235, 0.7997], ["O", 0.2252, 0.2488, 0.6874], ["O", 0.9049, 0.3852, 0.491], ["O", 0.9168, 0.4136, 0.8041], ["O", 0.6582, 0.6311, 0.6089], ["O", 0.1565, 0.0686, 0.8761], ["O", 0.046, 0.8021, 0.8451], ["O", 0.9528, 0.7072, 0.931], ["O", 0.4037, 0.7832, 0.7301], ["O", 0.0347, 0.5743, 0.7761], ["O", 0.3817, 0.3585, 0.9801], ["Ti", 0.3545, 0.2944, 0.6569], ["Ti", 0.8721, 0.5658, 0.7953], ["Ti", 0.9048, 0.1116, 0.78], ["O", 0.6867, 0.164, 0.6035], ["O", 0.8111, 0.5567, 0.669], ["Ti", 0.8273, 0.9118, 0.6397], ["O", 0.6423, 0.6315, 0.8785], ["O", 0.2199, 0.066, 0.9497], ["O", 0.2542, 0.5973, 0.7167], ["O", 0.7009, 0.9961, 0.6603], ["Ti", 0.9737, 0.8295, 0.8968], ["O", 0.9699, 0.0671, 0.5314], ["Ti", 0.6251, 0.0152, 0.8001], ["O", 0.4032, 0.6466, 0.9522], ["O", 0.2495, 0.4814, 0.9271], ["O", 0.3717, 0.3746, 0.4905], ["Ti", 0.4719, 0.2628, 0.8329]]}, "structure_after_r2scan": {"lattice_angstrom": [[11.81, 0.0, 0.0], [0.0, 11.81, 0.0], [0.0, 0.0, 31.719]], "sites_fractional": [["In", 0.9723, 0.9775, 0.4713], ["In", 0.2748, 0.2694, 0.461], ["In", 0.0229, 0.5068, 0.4608], ["In", 0.2437, 0.7607, 0.4731], ["In", 0.4732, 0.9884, 0.4566], ["In", 0.7903, 0.2839, 0.4742], ["In", 0.4813, 0.4879, 0.4628], ["In", 0.7335, 0.7184, 0.4636], ["P", 0.1315, 0.3734, 0.4152], ["P", 0.3733, 0.1294, 0.4126], ["P", 0.1185, 0.8787, 0.4234], ["P", 0.3661, 0.6338, 0.4214], ["P", 0.6339, 0.3696, 0.4239], ["P", 0.8739, 0.1284, 0.4252], ["P", 0.6235, 0.8694, 0.4197], ["P", 0.8769, 0.6189, 0.4182], ["In", 0.9983, 0.2465, 0.3737], ["In", 0.2428, 0.9967, 0.3726], ["In", 0.0006, 0.7517, 0.3738], ["In", 0.2532, 0.5059, 0.3722], ["In", 0.5095, 0.2534, 0.3723], ["In", 0.7492, 0.0015, 0.375], ["In", 0.4963, 0.7476, 0.373], ["In", 0.7482, 0.4956, 0.373], ["P", 0.125, 0.125, 0.3258], ["P", 0.375, 0.375, 0.3258], ["P", 0.125, 0.625, 0.3258], ["P", 0.375, 0.875, 0.3258], ["P", 0.625, 0.125, 0.3258], ["P", 0.875, 0.375, 0.3258], ["P", 0.625, 0.625, 0.3258], ["P", 0.875, 0.875, 0.3258], ["In", 0.0, 0.0, 0.2792], ["In", 0.25, 0.25, 0.2792], ["In", 0.0, 0.5, 0.2792], ["In", 0.25, 0.75, 0.2792], ["In", 0.5, 0.0, 0.2792], ["In", 0.75, 0.25, 0.2792], ["In", 0.5, 0.5, 0.2792], ["In", 0.75, 0.75, 0.2792], ["P", 0.125, 0.375, 0.2327], ["P", 0.375, 0.125, 0.2327], ["P", 0.125, 0.875, 0.2327], ["P", 0.375, 0.625, 0.2327], ["P", 0.625, 0.375, 0.2327], ["P", 0.875, 0.125, 0.2327], ["P", 0.625, 0.875, 0.2327], ["P", 0.875, 0.625, 0.2327], ["In", 0.0, 0.25, 0.1862], ["In", 0.25, 0.0, 0.1862], ["In", 0.0, 0.75, 0.1862], ["In", 0.25, 0.5, 0.1862], ["In", 0.5, 0.25, 0.1862], ["In", 0.75, 0.0, 0.1862], ["In", 0.5, 0.75, 0.1862], ["In", 0.75, 0.5, 0.1862], ["P", 0.125, 0.125, 0.1396], ["P", 0.375, 0.375, 0.1396], ["P", 0.125, 0.625, 0.1396], ["P", 0.375, 0.875, 0.1396], ["P", 0.625, 0.125, 0.1396], ["P", 0.875, 0.375, 0.1396], ["P", 0.625, 0.625, 0.1396], ["P", 0.875, 0.875, 0.1396], ["In", 0.999, 0.9972, 0.0915], ["In", 0.2474, 0.251, 0.093], ["In", 0.9995, 0.5027, 0.0915], ["In", 0.2457, 0.7513, 0.0934], ["In", 0.505, 0.9971, 0.0932], ["In", 0.7507, 0.248, 0.0928], ["In", 0.5019, 0.4988, 0.0944], ["In", 0.7541, 0.7524, 0.0902], ["P", 0.1203, 0.3712, 0.0435], ["P", 0.3781, 0.1249, 0.0497], ["P", 0.1268, 0.8759, 0.0434], ["P", 0.3644, 0.6131, 0.051], ["P", 0.6334, 0.3825, 0.0476], ["P", 0.8578, 0.1094, 0.0433], ["P", 0.6293, 0.8811, 0.0415], ["P", 0.8891, 0.6365, 0.042], ["In", 0.9777, 0.25, 0.0047], ["In", 0.2754, 0.9871, 0.0026], ["In", 0.0265, 0.7454, 0.9892], ["In", 0.2638, 0.4784, 0.998], ["In", 0.4981, 0.2598, 0.007], ["In", 0.7098, 0.0322, 0.9874], ["In", 0.4858, 0.7448, 0.0093], ["In", 0.7519, 0.5142, 0.0011], ["Ti", 0.896, 0.1076, 0.5627], ["O", 0.481, 0.0334, 0.6886], ["Ti", 0.3839, 0.5685, 0.6068], ["Ti", 0.7672, 0.5007, 0.6177], ["O", 0.5954, 0.6881, 0.7984], ["Mg", 0.3102, 0.4915, 0.801], ["O", 0.736, 0.7138, 0.531], ["O", 0.5418, 0.2866, 0.5519], ["O", 0.5971, 0.8925, 0.5255], ["Ti", 0.8745, 0.692, 0.6942], ["Ti", 0.4097, 0.6433, 0.7143], ["Ti", 0.5585, 0.2816, 0.7329], ["Ti", 0.3133, 0.7449, 0.845], ["O", 0.1549, 0.4703, 0.8391], ["Mg", 0.5424, 0.5037, 0.8551], ["O", 0.7075, 0.0292, 0.9167], ["O", 0.2915, 0.8088, 0.9061], ["O", 0.6498, 0.8976, 0.8388], ["O", 0.6031, 0.5966, 0.4881], ["Ti", 0.6239, 0.7075, 0.6597], ["O", 0.4582, 0.2538, 0.778], ["O", 0.0225, 0.0224, 0.7949], ["O", 0.7352, 0.5171, 0.8015], ["O", 0.59, 0.1499, 0.9669], ["Ti", 0.7502, 0.8792, 0.5354], ["Mg", 0.8147, 0.6553, 0.8932], ["O", 0.0428, 0.6574, 0.6909], ["O", 0.3781, 0.8762, 0.4939], ["Mg", 0.3928, 0.3837, 0.9175], ["O", 0.1264, 0.6215, 0.4911], ["O", 0.4353, 0.8536, 0.8516], ["O", 0.2541, 0.9108, 0.813], ["O", 0.4853, 0.2488, 0.9], ["O", 0.6279, 0.1987, 0.6871], ["O", 0.027, 0.429, 0.9214], ["O", 0.1786, 0.7795, 0.5363], ["O", 0.7717, 0.8581, 0.5929], ["O", 0.2561, 0.1065, 0.7583], ["O", 0.4278, 0.6437, 0.8532], ["Ti", 0.607, 0.5603, 0.7615], ["O", 0.8475, 0.3498, 0.9789], ["Ti", 0.1562, 0.1338, 0.5454], ["O", 0.0276, 0.2287, 0.5651], ["Ti", 0.1412, 0.6674, 0.744], ["O", 0.8094, 0.2562, 0.5432], ["O", 0.6219, 0.6336, 0.9827], ["Ti", 0.0676, 0.3589, 0.8046], ["Ti", 0.5612, 0.1214, 0.9069], ["O", 0.2461, 0.6202, 0.5887], ["Ti", 0.7709, 0.3619, 0.8237], ["Ti", 0.2856, 0.1285, 0.8971], ["Ti", 0.5574, 0.6241, 0.9306], ["O", 0.1822, 0.8282, 0.6337], ["Ti", 0.1259, 0.6205, 0.5524], ["O", 0.8248, 0.2383, 0.7991], ["O", 0.7541, 0.7847, 0.6761], ["O", 0.8575, 0.0878, 0.7272], ["O", 0.5877, 0.1173, 0.8464], ["O", 0.2144, 0.3621, 0.7721], ["O", 0.4458, 0.2081, 0.6276], ["O", 0.0989, 0.8157, 0.7515], ["O", 0.0542, 0.904, 0.9425], ["O", 0.0688, 0.2855, 0.8528], ["O", 0.0803, 0.4688, 0.5472], ["O", 0.4306, 0.0344, 0.9109], ["Ti", 0.7067, 0.0791, 0.7146], ["Mg", 0.0881, 0.631, 0.8348], ["Ti", 0.2413, 0.8553, 0.5806], ["O", 0.8444, 0.6741, 0.7491], ["Ti", 0.784, 0.9685, 0.8694], ["Ti", 0.426, 0.8749, 0.9176], ["O", 0.4917, 0.0332, 0.5914], ["O", 0.6448, 0.1498, 0.7628], ["O", 0.9461, 0.8261, 0.6573], ["O", 0.4806, 0.5755, 0.5632], ["Ti", 0.0641, 0.7377, 0.6406], ["O", 0.286, 0.2163, 0.5627], ["O", 0.6136, 0.3566, 0.8337], ["O", 0.5977, 0.634, 0.7117], ["O", 0.7962, 0.0288, 0.8136], ["Ti", 0.4337, 0.1777, 0.5636], ["O", 0.4498, 0.5455, 0.7628], ["Ti", 0.5691, 0.7593, 0.8476], ["O", 0.8962, 0.4319, 0.5977], ["O", 0.0057, 0.1698, 0.9481], ["O", 0.447, 0.0804, 0.5167], ["O", 0.4032, 0.8843, 0.9772], ["O", 0.2, 0.6582, 0.8767], ["O", 0.6807, 0.384, 0.6291], ["Ti", 0.631, 0.5983, 0.5466], ["Ti", 0.9647, 0.3704, 0.5526], ["O", 0.3994, 0.402, 0.8449], ["O", 0.7076, 0.4691, 0.5563], ["O", 0.4742, 0.988, 0.7783], ["O", 0.442, 0.3405, 0.6997], ["O", 0.5554, 0.7942, 0.9158], ["O", 0.1696, 0.1544, 0.4916], ["Ti", 0.5116, 0.9081, 0.7155], ["O", 0.2285, 0.9999, 0.5656], ["O", 0.3462, 0.4274, 0.6233], ["Ti", 0.2608, 0.6504, 0.9293], ["Ti", 0.4588, 0.9302, 0.5442], ["O", 0.253, 0.2771, 0.9049], ["O", 0.0214, 0.6741, 0.5908], ["O", 0.8129, 0.3465, 0.8782], ["Ti", 0.5658, 0.0984, 0.6386], ["O", 0.1733, 0.6523, 0.9758], ["Ti", 0.6772, 0.3006, 0.5777], ["O", 0.8454, 0.8612, 0.4881], ["O", 0.2395, 0.6704, 0.7974], ["O", 0.3566, 0.1403, 0.8409], ["Ti", 0.8748, 0.404, 0.9261], ["Ti", 0.1471, 0.3892, 0.8894], ["O", 0.9007, 0.041, 0.6142], ["Ti", 0.188, 0.2372, 0.7402], ["O", 0.4449, 0.6318, 0.6552], ["O", 0.9361, 0.9979, 0.8865], ["O", 0.3915, 0.8265, 0.579], ["O", 0.9164, 0.6264, 0.8442], ["O", 0.7862, 0.0342, 0.5352], ["O", 0.6549, 0.9431, 0.7416], ["O", 0.6347, 0.4062, 0.7442], ["O", 0.8212, 0.8228, 0.8822], ["O", 0.0411, 0.2342, 0.7636], ["O", 0.5454, 0.8332, 0.6647], ["Ti", 0.1022, 0.8968, 0.7996], ["Ti", 0.0669, 0.0532, 0.9222], ["O", 0.5278, 0.4829, 0.9162], ["O", 0.7992, 0.5333, 0.9353], ["Ti", 0.3391, 0.0377, 0.7982], ["O", 0.221, 0.2591, 0.6851], ["O", 0.9174, 0.396, 0.495], ["O", 0.9237, 0.4227, 0.8026], ["O", 0.6665, 0.6333, 0.6094], ["O", 0.1584, 0.075, 0.8746], ["O", 0.054, 0.8099, 0.8444], ["O", 0.9557, 0.7133, 0.9293], ["O", 0.41, 0.7879, 0.7299], ["O", 0.0452, 0.581, 0.7743], ["O", 0.3835, 0.3615, 0.9791], ["Ti", 0.353, 0.3057, 0.6574], ["Ti", 0.8825, 0.5762, 0.7933], ["Ti", 0.9072, 0.1194, 0.7795], ["O", 0.6739, 0.1669, 0.6048], ["O", 0.8211, 0.5703, 0.6677], ["Ti", 0.8224, 0.9216, 0.6383], ["O", 0.6479, 0.6379, 0.8778], ["O", 0.2213, 0.0694, 0.9485], ["O", 0.2614, 0.6048, 0.7148], ["O", 0.7002, 0.0068, 0.6605], ["Ti", 0.9772, 0.8366, 0.8955], ["O", 0.0105, 0.0351, 0.5325], ["Ti", 0.6252, 0.0226, 0.7996], ["O", 0.4087, 0.6554, 0.9515], ["O", 0.2548, 0.4876, 0.926], ["O", 0.375, 0.379, 0.4908], ["Ti", 0.4784, 0.2713, 0.8335]]}, "definitions": "The barrier for holes is the channel's valence edge less the insulator's, and that for electrons is the insulator's conduction edge less the channel's. By our own rule, the glass's valence edge passes over one filled level for every 20 anions, which in oxides usually puts it 0.2 to 0.7 eV under the highest, and with nitrogen can put it further. Its conduction edge passes over up to as many empty levels that are spread over fewer than ten atoms.", "run_times": ["r²SCAN and HSE06 on the channel's crystal in our DFT code (8 atoms): 28 s on 16 vCPUs (AMD EPYC).", "melt, quench and vibrations of the glass with PET-MAD, 6 runs (107 atoms): 1,479 to 1,655 s each on 4 vCPUs (Intel Xeon).", "r²SCAN relaxation of the glass in our DFT code, 6 runs (107 atoms): 259 to 1,138 s each on 16 vCPUs (Intel Xeon).", "levels of the glass in our DFT code, once with HSE06 and twice with dielectric-dependent PBE0, 6 runs (107 atoms): 349 to 669 s each on 16 vCPUs (AMD EPYC, Intel Xeon).", "melt and quench of the insulator on the channel with PET-MAD, 10 runs (245 atoms): 713 to 1,335 s each on 16 vCPUs (AMD EPYC, Intel Xeon).", "r²SCAN relaxation of the stack in our DFT code, 10 runs (245 atoms): 206 to 483 s each on 16 vCPUs (AMD EPYC, Intel Xeon)."]}